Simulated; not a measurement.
{"formula": "Co2NiSi", "space_group": "I-4m2", "property": "band gap", "method": {"name": "HSE06, without phonons or spin–orbit coupling", "program": "dft", "known_error": "In our tests HSE06 closed several narrow gaps, of up to 0.3 eV, and an optical one of 0.75 eV. A zero can also be false where the real crystal has a lower symmetry."}, "notes": ["The remaining notes are on the crystal's structure and ground state.", "r²SCAN puts the magnetic metals Cr, Fe and Co too low in energy beside many of their compounds, so one that has been made can seem unstable, most of all where that element is among its competing phases.", "r²SCAN can give a metal moments that are too large, or that the real one lacks, and can choose the wrong order."], "values": {"band_gap_eV": 0.0}, "structure": {"cell": {"a": 3.561, "c": 6.63}, "sites": [["Co", "2a", 0, 0, 0], ["Co", "2c", 0, 0.5, 0.25], ["Ni", "2b", 0, 0, 0.5], ["Si", "2d", 0, 0.5, 0.75]], "relaxed_in": "r²SCAN", "starting_structure": "a calculated one from the Alexandria database"}, "ground_state": {"method": "r²SCAN", "program": "dft", "energy_above_hull_meV_per_atom": 75, "band_gap_eV": 0.0, "magnetic_order": "ferromagnetic"}, "notes_on_the_results": {"notes": ["Neither spin has a gap at the Fermi level in HSE06."]}, "run_times": {"this_property": ["HSE06 single point with band energies (4 atoms, 432 k-points, bands at 9 k-points, spin-polarised): 43 s on 16 vCPUs (Intel Xeon).", "HSE06 single point (4 atoms, 432 k-points, spin-polarised): 17 s on 16 vCPUs (AMD EPYC).", "Together these used 16 vCPU-minutes."]}}